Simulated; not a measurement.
{"formula": "As2O3", "space_group": "P2_1", "property": "one free layer's structure and bands, and the energy to peel it off the crystal", "of": {"layer": "kind 2 of 2"}, "method": {"name": "r²SCAN+rVV10, with HSE06 for the gap that is marked so", "program": "dft", "known_error": "In our tests its exfoliation energies lay within the wide scatter of measurements for three crystals and 35% under the one measurement for a fourth, the gaps of 11 monolayers were on average a fifth narrower than tunnelling spectra give on a substrate (which itself narrows them), and the ionisation energies of three dichalcogenides were within 0.15 eV of the usual values on a substrate, so that with the narrow gaps their affinities came out 0.4 to 0.6 eV too large, while wide-gap BN's ionisation energy was 1.5 eV too small. Those tests were all without HSE06."}, "notes": ["X lies along the layer's a, and Y along its b.", "The layer's values leave out spin–orbit coupling.", "The crystal has layers of more than one kind, which stay unlike when they are free, so the energies and the spacing are their means.", "The shortest contact between the crystal's layers is O–O.", "The layer was relaxed with about 14 Å of vacuum between its images, keeping its symmetry, and wasn't tested for distortions or unstable vibrations. Its cell is converged to about 0.3% by its stress, with any steps made between relaxations in fixed cells.", "The space group and the ground state are the bulk crystal's, as are the sizes of the errors in the later notes, though their warnings about the method hold for the layer too.", "The remaining notes are on the crystal's structure and ground state.", "The gap in r²SCAN+rVV10 is typically 20 to 30% too narrow, by our tests."], "caution": "Some of these results are doubtful; see the notes after them.", "structure": {"free_layer": {"layer_group_in_its_standard_setting": "p2_111", "cell": {"a": 4.524, "b": 8.166, "gamma": 90.0}, "columns": ["element", "x", "y", "height_Å"], "atoms": [["As", 0.4503, 0.4462, -1.057], ["As", 0.0504, 0.8834, -0.543], ["As", 0.5504, 0.1166, 0.543], ["As", 0.9503, 0.5538, 1.057], ["O", 0.5923, 0.245, -0.921], ["O", 0.7702, 0.5594, -0.555], ["O", 0.6701, 0.9355, -0.313], ["O", 0.1701, 0.0645, 0.313], ["O", 0.2702, 0.4406, 0.555], ["O", 0.0923, 0.755, 0.921]], "relaxed_in": "r²SCAN+rVV10"}, "bulk_crystal": {"cell": {"a": 8.213, "b": 4.505, "c": 8.839, "beta": 102.72}, "sites": [["As", "2a", 0.0805, -0.0198, 0.1238], ["As", "2a", 0.1321, 0.4247, 0.5623], ["As", "2a", 0.368, 1.116, 0.9393], ["As", "2a", 0.4197, 0.5, 0.376], ["O", "2a", 0.0462, 0.7974, 0.9373], ["O", "2a", 0.0733, 0.8062, 0.5356], ["O", "2a", 0.2182, 0.3738, 0.3923], ["O", "2a", 0.2785, 0.1236, 0.1088], ["O", "2a", 0.4601, 0.6737, 0.5658], ["O", "2a", 0.4296, 0.4973, 0.9553]], "relaxed_in": "r²SCAN+rVV10", "starting_structure": "a calculated one from the Materials Project"}}, "values": {"exfoliation_energy_meV_per_Å2": 16.5, "exfoliation_energy_meV_per_atom": 61, "layer_band_gap_eV": 4.38, "layer_gap_is_direct": null, "layer_least_direct_gap_eV": 4.41, "layer_least_direct_gap_at": "Y", "layer_band_gap_hse06_eV": 5.19, "layer_ionisation_energy_eV": 6.31, "layer_electron_affinity_eV": 1.94, "layer_magnetic_order": "none", "layer_thickness_between_outermost_nuclei_Å": 2.11, "layer_strain_when_freed_percent": {"least": -0.6, "greatest": 0.4}, "layer_spacing_in_the_crystal_Å": 4.31, "shortest_contact_between_layers_Å": 2.89}, "ground_state": {"method": "r²SCAN+rVV10", "program": "dft", "energy_above_hull_meV_per_atom": 11, "magnetic_order": "none"}, "notes_on_the_results": {"notes": ["The layer's gap comes out indirect, with its valence top at Γ and its conduction bottom at Y, but by under 0.1 eV, too little for the method to settle.", "In HSE06, by the DFT code, at the same positions and without spin–orbit coupling, the layer's gap is 5.19 eV, direct or nearly so. The crystal's gap in HSE06 is 4.31 eV.", "The remaining notes are on the crystal's structure and ground state.", "The crystal's relaxation moved far from the starting structure.", "The crystal lies 11 meV per atom above another structure of this formula, a measured one (COD 9009693) in space group P2_1/c."]}, "run_times": {"this_property": ["r²SCAN+rVV10 single point, 11 runs (20 atoms, 60 k-points): 9 to 18 s each on 16 vCPUs (AMD EPYC), summing to 2.6 min.", "r²SCAN+rVV10 single point, 4 runs (10 atoms, 15 k-points, cell with vacuum): 11 to 14 s each on 4 vCPUs (AMD EPYC), summing to 53 s.", "r²SCAN+rVV10 relaxation in a fixed cell, 9 runs (10 atoms, 15 k-points, cell with vacuum): from 8 s (5 steps) to 23 s (6 steps) on 16 vCPUs (AMD EPYC), summing to 1.8 min.", "r²SCAN+rVV10 single point with band energies, 6 runs (10 atoms, 15 k-points, cell with vacuum): from 11 s (bands at 25 k-points) to 18 s (bands at 55 k-points) on 16 vCPUs (AMD EPYC), summing to 85 s.", "r²SCAN+rVV10 single point with band energies (10 atoms, 15 k-points, bands at 10 k-points, cell with vacuum): 14 s on 4 vCPUs (AMD EPYC).", "HSE06 single point with band energies, 3 runs: from 29 s (10 atoms, 15 k-points, bands at 2 k-points, cell with vacuum) to 37 s (10 atoms, 8 k-points, bands at 2 k-points, cell with vacuum) on 16 vCPUs (AMD EPYC), summing to 1.7 min.", "Together these used 2.1 vCPU-hours."]}}